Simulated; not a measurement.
{"formula": "Ti2MoAl", "space_group": "Fm-3m", "property": "relaxed structure and formation energy", "method": {"name": "r²SCAN", "program": "dft", "known_error": "On alloys and other crystals with few anions or none in our tests, it missed measured formation enthalpies by 0.05 eV per atom and volumes by 1.5% on average. Its competing phases and elements may have used any of our builds. Put on one zero, their energies agreed within 0.13 meV per atom in nine of ten, but about one magnetic run in fifty ended in another state."}, "notes": ["A learned potential took the relaxation's first steps, and DFT finished it. No distortion of lower symmetry was looked for, except any that an order of spins or orbitals brings, so the crystal may be unstable against one.", "The hull is built from a list of measured and predicted phases of these elements, in the same method. Most of those were relaxed by a learned potential and then loosely by DFT, which in a few left the potential's cell as it was.", "In our tests the cohesive energies of 22 transition metals missed by 0.4 eV per atom on average, and a compound carries its elements' errors in proportion.", "The states at the Fermi level are averaged over about 0.1 eV.", "The formation energy is relative to ω-Ti (lower in r²SCAN than its usual form), bcc Mo and fcc Al.", "The relaxed crystal is itself among the listed phases, one from the Materials Project."], "caution": "Some of these results are doubtful; see the notes after them.", "structure": {"cell": {"a": 6.334}, "sites": [["Ti", "8c", 0.25, 0.25, 0.25], ["Mo", "4a", 0, 0, 0], ["Al", "4b", 0.5, 0.5, 0.5]], "relaxed_in": "r²SCAN", "before_relaxation": {"source": "a calculated one from the Open Quantum Materials Database", "space_group": "Fm-3m", "cell": {"a": 6.34}, "sites": [["Ti", "8c", 0.25, 0.25, 0.25], ["Mo", "4a", 0, 0, 0], ["Al", "4b", 0.5, 0.5, 0.5]]}}, "values": {"formation_energy_eV_per_atom": -0.353, "energy_above_hull_meV_per_atom": 7, "cohesive_energy_eV_per_atom": 5.0, "band_gap_eV": 0.0, "states_at_fermi_level_per_eV_per_atom": 0.74, "unenhanced_sommerfeld_coefficient_mJ_per_K2_per_mol_of_atoms": 1.73, "density_g_per_cm3": 5.72, "volume_Å3_per_atom": 15.88, "magnetic_order": "none", "dimensions_of_bonding": 3, "is_polar": false, "nearest_neighbours_Å": {"Ti–Al": 2.74, "Ti–Mo": 2.74}, "neighbours": {"Ti": "4 Al at 2.74 Å, 4 Mo at 2.74 Å and 6 Ti at 3.17 Å", "Mo": "8 Ti at 2.74 Å and 6 Al at 3.17 Å", "Al": "8 Ti at 2.74 Å and 6 Mo at 3.17 Å"}, "lowest_mixture_of_other_formulas": [{"formula": "Ti3MoAl2", "space_group": "P-3m1", "share_of_atoms": 0.75, "formation_energy_eV_per_atom": -0.417, "structure_is_from": "our own calculations"}, {"formula": "Ti3Mo2", "space_group": "R-3m", "share_of_atoms": 0.156, "formation_energy_eV_per_atom": -0.101, "structure_is_by_analogy": true}, {"formula": "TiMo2", "space_group": "I4/mmm", "share_of_atoms": 0.094, "formation_energy_eV_per_atom": -0.147, "structure_is_from": "OQMD"}], "energy_above_that_mixture_meV_per_atom": -10}, "notes_on_the_results": {"notes": ["The crystal lies 7 meV per atom above another structure of this formula, one from OQMD in space group P4/mmm. That structure has a formation energy of −0.360 eV per atom and 16.1 Å³ per atom, and is listed with 4 atoms in its primitive cell. On its own mesh of k-points, that structure's gap is zero in r²SCAN.", "No lower state came from starting with parallel or opposed spins."]}, "run_times": {"relaxation_and_ground_state": ["r²SCAN single point, 10 runs: from 5 s (4 atoms, 5×5×5 k-mesh, spin-polarised) to 14 s (8 atoms, 256 k-points, spin-polarised, light settings) on 4 vCPUs (AMD EPYC), summing to 89 s.", "r²SCAN relaxation, 2 runs (4 atoms): 9 s (9×9×9 k-mesh, 5 steps) and 10 s (15×15×15 k-mesh, 2 steps) on 4 vCPUs (AMD EPYC).", "r²SCAN single point with band energies (4 atoms, 9×9×9 k-mesh, bands at 132 k-points): 8 s on 4 vCPUs (AMD EPYC).", "Together these used 7.7 vCPU-minutes."]}}